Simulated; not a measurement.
{"formula": "Ca2Co12P7", "space_group": "P-6", "property": "vacancy", "of": {"defect": "Co vacancy", "site": ["Co", "3j", 0.093, 0.391, 0], "charge": 0}, "method": {"name": "r²SCAN supercell, relaxed in a fixed cell", "program": "dft", "known_error": "In 25 pure metals the vacancy's energy was 0.3 eV from the measured one on average and up to 1.1 eV off; no alloy or metallic compound was checked, and of magnetic compounds only two oxides, whose O vacancies were 0.3 and 0.9 eV too high."}, "notes": ["It is in a ferromagnetic supercell of 63 atoms that repeats every 9.6 Å.", "In the compound the chemical potential of Co is at most its element's, and wherever it is lower, the vacancy costs less by as much.", "An element's sites are numbered in the order in which the structure lists them.", "The remaining notes are on the crystal's structure and ground state.", "r²SCAN can give a metal moments that are too large, or that the real one lacks, and can choose the wrong order."], "structure": {"cell": {"a": 8.929, "c": 3.592}, "sites": [["Ca", "1a", 0, 0, 0], ["Ca", "1d", "1/3", "2/3", 0.5], ["Co", "3j", 0.093, 0.391, 0], ["Co", "3j", 0.3938, 0.2166, 0], ["Co", "3k", 0.0505, 0.7647, 0.5], ["Co", "3k", 0.5476, 0.1246, 0.5], ["P", "1e", "2/3", "1/3", 0], ["P", "3j", 0.0794, 0.6347, 0], ["P", "3k", 0.264, 0.0428, 0.5]], "relaxed_in": "r²SCAN", "starting_structure": "a measured one from the Crystallography Open Database"}, "values": {"formation_energy_with_its_atom_put_in_its_element_eV": 0.95, "the_same_with_no_atom_moved_eV": 1.13, "element_as": "ferromagnetic fcc Co (space group Fm-3m, lower in r²SCAN than its usual form)", "change_of_net_moment_muB": -1.0}, "ground_state": {"method": "r²SCAN", "program": "dft", "energy_above_hull_meV_per_atom": 0, "magnetic_order": "ferromagnetic"}, "notes_on_the_results": {"notes": ["Of the sites that DFT relaxed, the cheapest is Co1.", "Relaxing moves the nearest atoms: 4 P by between 0.05 Å inwards and 0.11 Å outwards; 3 Co by between 0.07 Å inwards and 0.04 Å outwards.", "A learned potential (PET-OMat) gave DFT its first guesses, and found no other low minimum by pushing the atoms around this vacancy. Also relaxed: Co4, 0.06 eV higher (its largest move is P's 0.06 Å); Co2, 0.33 eV higher (its largest move is P's 0.13 Å); Co3, 0.41 eV higher (its largest move is Co's 0.14 Å). Part of that comparison is only on the relaxation's coarser k-points."]}, "run_times": {"this_property": ["The learned potential PET-OMat, relaxations of a supercell with a vacancy (62 atoms, 4 defect positions): 54 s on 16 vCPUs (AMD EPYC).", "r²SCAN relaxation in a fixed cell, 5 runs (3×3×3 k-mesh, spin-polarised): from 2.8 min (62 atoms, 4 steps) to 3.8 min (62 atoms, 5 steps) on 16 vCPUs (AMD EPYC), summing to 16 min.", "r²SCAN single point, 7 runs (spin-polarised): from 84 s (62 atoms, 3×3×3 k-mesh) to 13 min (62 atoms, 6×6×6 k-mesh) on 16 vCPUs (AMD EPYC), summing to 36 min.", "r²SCAN single point (21 atoms, 81 k-points, spin-polarised): 48 s on 4 vCPUs (AMD EPYC).", "Together these used 14 vCPU-hours.", "Its runs, timed or not, include those on the perfect crystal, but not any shared ones behind its element's energy."]}}